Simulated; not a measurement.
{"formula": "YAuGa3", "space_group": "I4mm", "property": "optical response and colour of a metal", "method": {"name": "r²SCAN", "program": "dft", "known_error": "In our tests on 21 metals, its reflectance near 633 nm missed the measured one by 4 percentage points in the median, but by 19 to 28 in copper, TiN and AuAl₂, and in an earlier test by 38 in VN."}, "notes": ["The spectrum is that of independent particles, without local fields or spin–orbit coupling. The free electrons' damping isn't calculated, but taken as 0.1 eV. The transitions between bands are smeared by 0.1 eV, and their lifetimes, which would smooth peaks and dips, are left out.", "A reflectance is a flat surface's at normal incidence, and the colour is that of its mirror reflection in daylight. They and ε are means over polarisations. The film is free-standing and has that mean ε, and the sunlight is AM1.5G. The sphere is far smaller than the wavelength, and a value for a range is a mean over photon energy. The dip is the lowest clear local minimum from 390 to 750 nm, and its place is only rough.", "r²SCAN puts the filled d bands of Au too high, so any transitions from them begin too low, in a true metal by some tenths of an eV.", "The lowest plasmon is taken as the first energy at which ε₁ rises through zero with an ε₂ under 2, or under 5 if that zero is sharp. The strongest peak of energy loss can lie far higher. Over 8 eV ε₁ often grazes zero, so the plasmon can be many eV wide, and another zero could have counted. Its energy hasn't been tested against measurement."], "values": {"unscreened_plasma_energy_of_free_electrons_eV": 4.25, "least_unscreened_plasma_energy_over_polarisations_eV": 2.64, "polarisation_of_plasmon_and_onset": "across c", "lowest_plasmon_eV": 13.82, "interband_onset_eV": null, "reflectance_percent": {"450 nm": 58, "550 nm": 62, "633 nm": 63, "650 nm": 63}, "permittivity_at_633_nm": {"ε1": -2.8, "ε2": 33}, "dip_in_reflectance": {"wavelength_nm": 390, "reflectance_percent": 57}, "interband_ε2": {"0.5 eV": 8.8, "0.75 eV": 36, "1 eV": 52, "1.25 eV": 27, "1.5 eV": 38, "2 eV": 32, "3 eV": 19, "5 eV": 7.4}, "plasmonic_quality_−ε1/ε2_at_633_nm": 0.09, "colour_CIELAB": {"L*": 83, "a*": 0, "b*": 4, "C*": 4}, "sunlight_absorbed_by_an_opaque_piece_percent": 39, "daylight_through_a_10_nm_film_percent": 15, "width_of_hyperbolic_range_eV": 0.1, "absorption_of_a_small_sphere_in_water_um2_per_um3": {"400 to 700 nm": 11, "700 to 1350 nm": 3.4}, "mean_interband_ε2_from_800_to_2500_nm": 35}, "structure": {"cell": {"a": 4.138, "c": 11.166}, "sites": [["Y", "2a", 0, 0, 0], ["Au", "2a", 0, 0, 0.376], ["Ga", "2a", 0, 0, 0.5967], ["Ga", "4b", 0, 0.5, 0.2376]], "relaxed_in": "r²SCAN", "starting_structure": "a guess, made by putting other elements into another crystal's structure, and relaxing or resizing it with learned potentials"}, "ground_state": {"method": "r²SCAN", "program": "dft", "energy_above_hull_meV_per_atom": 0, "magnetic_order": "none"}, "notes_on_the_results": {"notes": ["The free electrons' plasma energy is 4.25 eV (4.9 across c and 2.6 along c). The plasmon is given for light polarised across c, where the crystal conducts best. That polarisation's ε₁ first rises through zero at 0.61 eV, but with an ε₂ of 26 that is too damped to count as a plasmon. The lowest zero that is sharp, or has little loss, is the plasmon at 13.82 eV.", "Up to 8 eV, the mean ε₂ of the transitions between bands has local peaks of 59 at 0.9 eV and 42 at 1.6 eV. For light polarised across c, the ε₂ of the transitions between bands is already over 1 at 0.3 eV, the lowest energy that is looked at, so no onset is given. A clear window, in which it stays under 1 just above the plasmon, is looked for only where the plasmon lies under 5 eV.", "At 633 nm, by axis, ε is −5.5 + 34i across c and 2.5 + 32i along c. Depending on the polarisation, it reflects 65% across c and 60% along c, a contrast of 5 points.", "The absorption of a small sphere of it in water has no strong, clear peak between 0.5 and 5 eV, but rises to 68 μm² per μm³ by 5 eV. The sphere's plasmon needs ε₁ near −3.5 and a small ε₂.", "From 0.42 eV to 0.52 eV the crystal is hyperbolic: ε₁ is negative for one polarisation and positive for another, and in both larger in size than ε₂. The loss matters least at 0.47 eV, where ε is −47 + 27i across c and 28 + 17i along c. Its lower end is set by the positive ε₁, and just beyond it ε is 17 + 17i along c. Its upper end is set by the negative ε₁, and just beyond it ε is −23 + 24i across c."]}, "run_times": {"this_property": ["r²SCAN single point with independent-particle optics (5 atoms, 800 k-points, 34 empty bands, k·p interpolation between the k-points): 6.7 min on 4 vCPUs (AMD EPYC)."]}}